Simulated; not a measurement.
{"formula": "Hf3Ga3Al", "space_group": "Cmcm", "property": "relaxed structure and formation energy", "method": {"name": "r²SCAN", "program": "dft", "known_error": "On alloys and other crystals with few anions or none in our tests, it missed measured formation enthalpies by 0.05 eV per atom and volumes by 1.5% on average. Its competing phases and elements may have used any of our builds. Put on one zero, their energies agreed within 0.13 meV per atom in nine of ten, but about one magnetic run in fifty ended in another state."}, "notes": ["A learned potential took the relaxation's first steps, and DFT finished it. No distortion of lower symmetry was looked for, except any that an order of spins or orbitals brings, so the crystal may be unstable against one.", "The values with spin–orbit coupling rest on a further run, with no atom moved. All the others leave it out.", "The hull is built from a list of measured and predicted phases of these elements, in the same method. Most of those were relaxed by a learned potential and then loosely by DFT, which in a few left the potential's cell as it was.", "In our tests the cohesive energies of 22 transition metals missed by 0.4 eV per atom on average, and a compound carries its elements' errors in proportion.", "The states at the Fermi level are averaged over about 0.1 eV.", "A label such as Hf1 counts that element's sites, in the structure's order.", "The formation energy is relative to hcp Hf, α-Ga and fcc Al.", "Our list of phases has no other structure of this formula, so none was compared."], "structure": {"cell": {"a": 3.889, "b": 9.935, "c": 13}, "sites": [["Hf", "4c", 0, 0.0152, 0.25], ["Hf", "8f", 0, 0.299, 0.1001], ["Ga", "4c", 0, 0.7447, 0.25], ["Ga", "8f", 0, 0.4101, 0.6038], ["Al", "4a", 0, 0, 0]], "relaxed_in": "r²SCAN", "before_relaxation": {"source": "a calculated one from the Alexandria database", "space_group": "Cmcm", "cell": {"a": 3.918, "b": 9.984, "c": 13.075}, "sites": [["Hf", "4c", 0, 0.0172, 0.25], ["Hf", "8f", 0, 0.2992, 0.0997], ["Ga", "4c", 0, 0.7471, 0.25], ["Ga", "8f", 0, 0.41, 0.6038], ["Al", "4a", 0, 0, 0]]}}, "values": {"formation_energy_eV_per_atom": -0.555, "energy_above_hull_meV_per_atom": 22, "cohesive_energy_eV_per_atom": 5.01, "band_gap_eV": 0.0, "states_at_fermi_level_per_eV_per_atom": 0.45, "unenhanced_sommerfeld_coefficient_mJ_per_K2_per_mol_of_atoms": 1.06, "density_g_per_cm3": 10.21, "volume_Å3_per_atom": 17.94, "magnetic_order": "none", "formation_energy_with_spin_orbit_eV_per_atom": -0.556, "band_gap_with_spin_orbit_eV": 0.0, "states_at_fermi_level_with_spin_orbit_per_eV_per_atom": 0.45, "dimensions_of_bonding": 3, "is_polar": false, "nearest_neighbours_Å": {"Ga–Ga": 2.45, "Ga–Al": 2.53, "Hf–Ga": 2.69}, "neighbours": {"Hf1": "7 Ga (1 at 2.69, 4 at 2.82 and 2 at 3.00 Å), 2 Al at 3.25 Å and 6 Hf (2 at 3.43 and 4 at 3.49 Å)", "Hf2": "6 Ga at 2.81 to 2.89 Å, 3 Al (2 at 3.08 and 1 at 3.24 Å) and 5 Hf (2 at 3.39, 1 at 3.43 and 2 at 3.49 Å)", "Ga1": "2 Ga at 2.45 Å and 7 Hf (1 at 2.69, 4 at 2.81 and 2 at 3.00 Å)", "Ga2": "1 Ga at 2.45 Å, 2 Al at 2.53 Å and 6 Hf at 2.82 to 2.89 Å", "Al": "4 Ga at 2.53 Å and 8 Hf (4 at 3.08, 2 at 3.24 and 2 at 3.25 Å)"}, "shortest_distances_of_other_pairs_Å": {"Al–Al": 3.89}, "lowest_mixture_of_other_formulas": [{"formula": "Hf2Ga2Al", "space_group": "Fdd2", "share_of_atoms": 0.714, "formation_energy_eV_per_atom": -0.566, "structure_is_from": "OQMD"}, {"formula": "HfGa", "space_group": "I4_1/amd", "share_of_atoms": 0.286, "formation_energy_eV_per_atom": -0.604, "structure_is_by_analogy": true}], "energy_above_that_mixture_meV_per_atom": 22}, "notes_on_the_results": {"notes": ["The HfGa in the mixture lies 29 meV per atom below a measured form, which is in space group Pbcm (COD 1522450).", "No lower state came from starting with parallel or opposed spins."]}, "run_times": {"relaxation_and_ground_state": ["The learned potential PET-MAD, first guess at the structure, which DFT may not use (14 atoms): 10 s on 4 vCPUs (AMD EPYC).", "r²SCAN single point, 2 runs (14 atoms): 27 s (180 k-points, light settings) and 33 s (40 k-points, spin-polarised) on 4 vCPUs (Intel Xeon).", "r²SCAN single point, 9 runs: from 9 s (14 atoms, 180 k-points, spin-polarised, light settings) to 53 s (28 atoms, 90 k-points, spin-polarised, light settings) on 16 vCPUs, summing to 3.1 min.", "r²SCAN relaxation, 2 runs (14 atoms, 5 steps): 10 s (160 k-points) and 17 s (450 k-points) on 16 vCPUs (AMD EPYC).", "r²SCAN single point with band energies (14 atoms, 160 k-points, bands at 198 k-points): 16 s on 16 vCPUs (AMD EPYC).", "r²SCAN single point with density of states (14 atoms, 96 k-points, 768-point k-mesh for the density of states): 26 s on 16 vCPUs (Intel Xeon).", "r²SCAN+SOC single point with density of states (14 atoms, 96 k-points, 768-point k-mesh for the density of states): 45 s on 16 vCPUs (AMD EPYC).", "Together these used 85 vCPU-minutes."]}}